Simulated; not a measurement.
{"film": "amorphous InGaZnO₄ (cooled at 270 K/ps)", "defect": "one added H", "method": "Plane-wave PAW DFT in VASP 6.6.1, with the potentials In_d, Ga_d_GW, Zn, O and H, at 450 eV, in a periodic amorphous cell of about 72 metal atoms, made self-consistent at the one k-point (¼, ¼, ¼). Each run begins with a rough one in PBEsol, which in a charged cell gives a BRMIX warning, as it starts from neutral atoms. Every run is a single point at a structure that r²SCAN relaxed in our DFT code, in a cell that a learned potential had quenched. A defect's structure is a minimum from a search about one site. It needn't be the lowest there, nor its charge the stable one. The cell has one defect for about 100 O, and a uniform background cancels any charge. Its O are matched to the perfect film's by the least movement, which also names any vacant site, and a distance from the defect is from the nearest of that site and its H. r²SCAN and LAK are meta-GGAs, and HSE06 is a screened hybrid. A shift is a core electron's binding energy, as XPS sees it, less its element's mean in the perfect cell. An initial-state shift has no hole, and is that of the depth of r²SCAN's 1s level, for the metals too. A shift with the hole comes from the cost in total energy of taking an electron from one atom's O 1s, In 3d, Ga 2p or Zn 2p shell and out of the cell, while the valence electrons relax, without spin, and the atoms and the other core electrons are held. That cost less the 1s level's depth is set against its mean over eight O, or two atoms of that metal, drawn at random from the perfect cell, and the difference is added to the initial-state shift. A defect's cell is aligned with the perfect one on the levels of the half of the atoms that lie furthest from the defect. The atoms described are any hydroxyl's O, the nearest metal to any H on metal and, where electrons are trapped, the nearby metal or pair of metals whose spheres gain most s electrons in r²SCAN. Beside an H, those must also match the metals that hold the electrons in our DFT code. If that leaves no O or no metal, the most changed one is added, which is that within 4 Å whose 1s level the defect moves most, up or down. In, Ga and Zn count as bonded to O within 2.65, 2.35 and 2.5 Å, and to H within 2.45, 2.2 and 2.25, and H to O within 1.3.", "film's_making": "The film is modelled by 8 cubic, periodic and stoichiometric cells of 168 atoms, with no surface and no hydrogen of their own. A learned potential cooled each from a melt, at 270 K/ps from 1,900 to 700 K, at no pressure. r²SCAN relaxed the cells to zero pressure, though a cube keeps a shear stress of about 1 GPa, and aged them: it put a vacancy (neutral, and +2) or a proton at each O, or a hydride beside each metal atom, relaxed, undid that and relaxed again, and kept any form that was over 0.04 eV lower with no O–O or metal–metal bond. A wider search can still find lower ones. A sputtered or ALD film isn't made so, and its structure may differ.", "known_errors": "An initial-state shift can have the wrong sign beside a defect: in our first 450 or so defects, r²SCAN's hole added 0.4 to 1.0 eV at a hydroxyl, and took 0.3 to 1.0 eV from a metal with trapped electrons, 0.2 ± 0.1 from a hydride's metal and 0.1 ± 0.2 from an O beside a vacancy. Beside a charged defect that was alone, with no free carriers, the shifts would be roughly 0.2 eV higher for each positive charge and lower for each negative one, which can be 100% of them, and that isn't added. The few drawn atoms leave the zero of the shifts with a hole unsure by about 0.04 eV, or 8% of a shift of 0.5 eV. In five defects' cells, a cutoff of 600 eV or four k-points moved r²SCAN's shifts by at most 0.01 eV, or 2% of their mean size. Between gases, such shifts were within about 5% of those of PySCF with all electrons, though each metal had only two or three gases. No larger cell was tried, and no second code has repeated a film.", "lab_check": "Against hydroxyls' measured O 1s shifts in eight crystalline hydroxides and oxyhydroxides, r²SCAN's were 14% (0.16 eV) off on average, mostly too small, which passes our bar of 25%. LAK's and HSE06's were 12% off. In amorphous InGaZnO₄, ZnGa₂O₄ and ZnAl₂O₄, seven separations of O 1s from a metal's line, less the same in that metal's own oxide, were 92% (0.23 eV) off in r²SCAN, which misses that bar, though the sources themselves scatter by 0.1 to 0.3 eV. The shifts of metal–metal bonds in GaSe and InSe had the right sign and were 33% too small, but are too few for a test. No shift at a vacancy or a hydride was checked.", "series": "XPS shifts: added H atoms in amorphous InGaZnO₄ (cooled at 270 K/ps)", "cell": {"name": "cell 4, site 121", "atoms_with_no_defect": "In24 Ga24 Zn24 O96", "side_Å": 12.87, "film's_density_g/cm³": 5.75}, "charge": "−1", "hydrogen_is": "a hydroxyl", "atoms_within_4_Å_of_the_defect_or_described_below,_by_their_numbers_in_this_cell,_xyz_in_Å": "H 168: 0.00 0.00 0.00; O 125: 0.05 0.95 0.16; Zn 62: -1.55 1.17 1.41; Ga 43: -0.09 1.83 -1.57; O 138: -1.03 0.27 -2.20; O 92: 0.03 -2.70 0.08; Ga 30: 1.42 -2.17 -0.94; O 121: -1.42 -0.64 2.31; O 124: 2.20 -1.59 0.66; O 98: 1.53 -0.96 -2.24; O 115: -3.00 1.23 -0.06; Ga 45: -2.68 0.98 -1.90; O 119: -2.83 -1.95 0.33; O 128: 0.75 3.32 -0.66; Ga 32: 1.30 -2.84 1.73; Zn 50: 2.90 2.23 -0.34; O 155: 1.04 1.73 -3.08; O 153: -0.96 3.04 2.05; O 116: 2.44 2.43 1.60; In 7: 0.26 -0.25 -3.81; O 83: -1.85 2.81 -1.92; In 2: 2.42 0.68 2.96; In 9: -1.73 -3.53 -0.51; O 131: 3.90 0.59 -0.59", "about_this_form": ["Its H is bonded as at charge +1, and metals nearby trap the two further electrons. Except in Ga-rich films with no In, such forms nearly always lie over their site's form at +1 in HSE06, even with the Fermi level at the conduction edge.", "The film doesn't go back once this defect is undone, so its changes include a lasting rearrangement."], "atoms": [{"line": "O 1s of atom 125", "is": "a hydroxyl's O", "neighbours_(and_how_many_O_each_metal_has)": "Ga at 1.94 Å (5 O), Zn at 2.05 Å (5 O); H at 0.967 Å", "from_the_defect_Å": 0.97, "in_the_perfect_film": "Ga at 1.89 Å (5 O), Zn at 1.99 Å (5 O), In at 2.05 Å (6 O)", "moved_from_there_Å": 0.3, "initial-state_shift_in_r²SCAN_eV": 0.11, "of_which_the_change_from_the_perfect_film_eV": 0.77, "shift_with_the_hole_eV": {"r²SCAN": 0.99, "LAK": 1.11, "HSE06": 0.98}}, {"line": "In 3d of atom 2", "is": "a metal with a share of the trapped electrons", "neighbours": "O at 2.22, 2.32 and 2.52 Å; nearest metal Zn at 3.06 Å", "from_the_defect_Å": 3.89, "in_the_perfect_film": "O at 2.05, 2.09, 2.20, 2.21, 2.24 and 2.28 Å; nearest metal Zn at 2.86 Å", "moved_from_there_Å": 4.98, "s_electrons_gained_in_r²SCAN": 0.36, "initial-state_shift_in_r²SCAN_eV": 0.45, "of_which_the_change_from_the_perfect_film_eV": 0.64, "shift_with_the_hole_eV": {"r²SCAN": -0.18, "LAK": -0.16, "HSE06": -0.23}}], "other_atoms_within_4_Å": {"columns": "the atom (and its neighbours), its distance from the defect in Å, its initial-state shift in r²SCAN, and the change in that from the perfect film, in eV", "rows": ["Zn 62 (5 O) 2.40 -0.37 -0.27", "Ga 43 (5 O) 2.41 -0.14 0.03", "O 138 (InGa2, was In2Ga2) 2.45 -0.76 -0.61", "O 92 (InGa2, was In2Ga) 2.70 -0.51 -0.48", "Ga 30 (4 O) 2.76 -0.26 -0.08", "O 121 (Ga2Zn, was InGa2Zn) 2.79 -0.03 -0.44", "O 124 (Ga2Zn) 2.80 -0.28 -0.50", "O 98 (In2Ga) 2.88 0.03 0.08", "O 115 (InGaZn2, was In2Ga) 3.25 -0.40 0.05", "Ga 45 (5 O) 3.43 -0.32 -0.06", "O 119 (In2Ga, was In3Ga) 3.45 -0.58 -0.89", "O 128 (In2GaZn, was In2Ga) 3.47 0.26 0.33", "Ga 32 (5 O, was 4 O) 3.57 -0.30 -0.45", "Zn 50 (4 O, was 3 O) 3.68 0.59 0.33", "O 155 (In2Ga) 3.69 -0.48 -0.07", "O 153 (In2Zn2) 3.79 -0.01 0.20", "O 116 (In3Zn, was In2Zn) 3.79 0.44 0.89", "In 7 (6 O) 3.83 -0.77 -0.20", "O 83 (InGa2Zn) 3.88 0.15 -0.18", "In 9 (5 O, was 6 O) 3.96 -0.43 -0.19", "O 131 (InZn3) 3.99 0.05 0.09"]}, "initial-state_shifts_in_r²SCAN_of_the_cell's_95_O_other_than_a_hydroxyl's": {"mean_change_from_the_perfect_film_of_the_13_within_4_Å_eV": -0.12, "greatest_eV": {"here": 0.69, "at_the_same_sites_in_the_perfect_film": 0.72}, "number_over_+0.8_eV": {"here": 0, "at_the_same_sites_in_the_perfect_film": 0}}, "rough_addition_to_the_shifts_beside_the_defect_if_it_were_alone,_with_no_background_or_free_carriers,_as_a_point_charge_in_the_film's_calculated_static_permittivity_eV": -0.22, "mean_seconds_for_one_hole_on_16_vCPUs,_with_the_last_two_starting_from_r²SCAN's_orbitals": {"the start in PBEsol": 232, "r²SCAN": 440, "LAK": 464, "HSE06": 2532}, "run_times": ["r²SCAN ground state, with core levels and field gradients, in VASP, 2 runs (168 to 169 atoms): 549 to 773 s each on 16 vCPUs (Intel Xeon).", "single points with a core hole in r²SCAN, then LAK, then HSE06, in VASP, 2 runs (169 atoms): 3,202 to 4,137 s each on 16 vCPUs (AMD EPYC, Intel Xeon).", "LAK ground state, with core levels and field gradients, in VASP (169 atoms): 719 s on 16 vCPUs (Intel Xeon).", "HSE06 ground state, with core levels and field gradients, in VASP (169 atoms): 3,793 s on 16 vCPUs (AMD EPYC)."]}